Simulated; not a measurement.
{"series": "Guests put into the same voids of amorphous W₃₉Si₂₃N₃₈, in which only the guest changes", "guest": "Sb", "host": "amorphous W₃₉Si₂₃N₃₈", "what": "One extra Sb atom, put in turn into each cell's roomiest void and the roomiest that lies 4.5 Å or more from that, and the lowest way that was found out of the place in which it comes to rest. That can be the site of a host atom, which it has pushed away. These are single hops, often uphill or with neighbours moving too, and not a path across the film.", "method": "Plane-wave PAW DFT in our DFT code, in neutral cells at the host's own lattice, with a Gaussian smearing of 0.1 eV and no vibrational terms. r²SCAN relaxed the atoms to about 0.025 eV/Å, and ran climbing-image elastic bands to 0.06, at the one k-point (¼, ¼, ¼) and without the program's default test that a top has only one unstable direction. Its energies are single points with a search for lower electronic states, on a shifted 2×2×2 mesh, with a smooth cutoff centred on 510 eV, and are extrapolated to no smearing. PBEsol and RPBE have the same structures, scaled to the host's volume in that functional, with no relaxation or search of their own, so a very low barrier can come out negative. They start from r²SCAN's state, or for a foreign guest from V to Ni afresh, with a moment on it.", "search": "The learned potential PET-MAD-S 1.6 let the guest fall, up to six times, to any lower state that it found within 2 Å or behind a barrier under 0.3 eV. It then pulled it in up to 16 directions until it rested in a well 2 Å or more away, and relaxed up to six of those paths. r²SCAN ran up to four of the lowest. From r²SCAN's start, another learned potential then made bands to up to 32 points around the guest, and r²SCAN ran up to three of the lowest. Where r²SCAN met a lower start, both searches proposed again from there, for up to six rounds in all. r²SCAN's lowest band from the last start that moves the guest 1.8 Å or more is given, with any that ends in a well preferred.", "definitions": "The solution energy is the cell's with the guest, less the host's and that of an atom of the guest's element. Where the host relaxed to a lower state once the guest was taken out, that state is the reference (host_settled_by_eV). The barrier is the path's top over its start, and the top over the element is the sum of those two. Any settling of the glass along the path counts in its top and end. An element's reference is its crystal, relaxed in each functional: rhombohedral Sb. A rate is (kT/h) exp(−barrier/kT), with that prefactor assumed, for a guest that is already at the start. It ignores the hop back, and so is no rate of diffusion. Neighbours lie within 0.45 Å of the sum of the two covalent radii. Charges and volumes are Bader's, and are null where the program warned of unstable basins at or beside the guest, and for Be, whose charges proved erratic. Moments are Hirshfeld's, and in a host that is otherwise no magnet a small one on the cell alone may be an artefact. atoms_near lists those within 3.6 Å of the guest, by their x, y and z from it in Å. band is at the one k-point, and gives each image's distance of the guest from its start in Å, and its energy in eV. Of the other bands, an unfinished one was usually stopped as too high, so its top is no saddle, and one to no well ends under 0.05 eV below its top. band's_warnings are the program's own codes. estimated_change_at_a_relaxed_volume_eV comes from the pressures and the bulk modulus, and isn't included in any value.", "lab_check": "This missed its check. It rests on three loose measurements of Cu's activation energy, with a mark of 25% on average. The last probably includes the energy of solution, and our mean top over the element is 58% under it. We found no value that we could use for amorphous Ta–N, Ta–Si–N, Ti–Si–N, W–N or a carbide. In 32 scored cases in metallic glasses the same barrier was on average 53% off, and too low in all. So these single hops' barriers and rates shouldn't be taken for those of long-range diffusion. No solution energy was checked.", "known_errors": "Sites differ, so in nitrides and carbides a case's mean solution energy has a standard error of about 0.24 eV (34% of its typical size), and its mean barrier one of 0.23 eV (18%). In other hosts those are 0.16 eV (26%) and 0.18 eV (16%). A missed path leaves a barrier too high, and a missed site leaves a solution energy too high and usually its barrier too low. A settling of the glass that no run exposed counts as binding, and leaves a solution energy too low. The later rounds of the search lowered the first round's top by over 0.1 eV in 161 of 791 voids. In 5% of hops the motion across the top is chiefly the host's, so the barrier of the guest's own step may differ. In 15 cases, a search twice as hard from another seed moved 90 solution energies by a mean of 0.24 eV (31% of their mean size): 22 down and 14 up by over 0.1 eV, and at worst by 2.0. It moved 88 barriers by a mean of 0.29 eV (22% of their mean size): 22 down and 24 up by over 0.1 eV, and at worst by 2.5. It moved those 15 cases' mean barriers by a mean of 0.16 eV (12% of their mean size). Going from the one k-point to the mesh moved 1309 barriers of voids and vacancies by a mean of 0.05 eV (5% of their mean size), and a 3×3×3 mesh then moved 16 voids' barriers by a mean of 0.02 eV (1% of their mean size). VASP's r²SCAN, on the same structures, differed from 23 barriers by a mean of 0.005 eV (0.5% of their mean size). The test of a top's order left 13 voids' barriers unchanged, 12 of them in metallic glasses. Three more, in trial cells of nitrides, gave no comparison, as the repeat found a lower start. No larger cell was tried.", "the_host": {"cells": "3 periodic cells with no surface, chosen from four or five for a low energy and no strong Bragg peak, though so small a cell can be partly ordered or demixed. Learned potentials quenched them from the melt (NEP89, under 1 GPa, at about 7 and 30 K/ps), with springs to keep hot anions from pairing. The learned PET-MAD-S 1.6 annealed each briefly and kept whichever of 330 or more local disturbances, swaps of unlike atoms among them, lowered it, and r²SCAN relaxed it to about zero stress. Such a glass can still settle further, and a deposited film can be more porous, less pure or crystalline.", "atoms_in_a_cell": {"N": 43, "Si": 26, "W": 43}, "in_r²SCAN_without_spin": {"density_g_cm3": 10.99, "one_cell's_rough_bulk_modulus_GPa": 190, "states_at_the_Fermi_level_per_eV_and_atom": 0.27, "mean_Bader_charges_e": {"N": -1.89, "Si": 1.61, "W": 0.91}}}, "over_the_voids": {"solution_energy_eV": {"count": 6, "mean": {"r²SCAN": 1.5, "PBEsol": 0.96, "RPBE": 1.44}, "r²SCAN's_range": [0.71, 2.11], "r²SCAN's_standard_error": 0.21, "methods'_agreement_beyond_0.05_eV": {"on_each_member's_sign": {"agree": 6, "disagree": 0}, "on_each_pair's_order": {"agree": 14, "disagree": 1}}}, "barrier_eV": {"count": 6, "mean": {"r²SCAN": 2.19, "PBEsol": 2.05, "RPBE": 1.92}, "r²SCAN's_range": [2.83], "r²SCAN's_standard_error": 0.34, "methods'_agreement_beyond_0.05_eV": {"on_each_member's_sign": {"agree": 6, "disagree": 0}, "on_each_pair's_order": {"agree": 13, "disagree": 1, "too_close_to_tell": 1}}}, "top_over_the_element_eV": {"count": 6, "mean": {"r²SCAN": 3.69, "PBEsol": 3.01, "RPBE": 3.36}, "r²SCAN's_range": [2.86, 4.27], "r²SCAN's_standard_error": 0.21, "methods'_agreement_beyond_0.05_eV": {"on_each_member's_sign": {"agree": 6, "disagree": 0}, "on_each_pair's_order": {"agree": 12, "disagree": 0, "too_close_to_tell": 3}}}}, "voids": [{"cell": 1, "solution_energy_eV": {"PBEsol": 0.66, "RPBE": 1.03}, "barrier_eV": {"r²SCAN": 2.6, "PBEsol": 2.4, "RPBE": 2.23}, "top_over_the_element_eV": {"PBEsol": 3.07, "RPBE": 3.26}, "end_over_start_eV": {"r²SCAN": 1.56, "PBEsol": 1.38, "RPBE": 1.32}, "log10_of_the_hop's_rate_per_s": {"100 °C": {"r²SCAN": -22.2, "PBEsol": -19.5, "RPBE": -17.2, "spread": 5.0}, "400 °C": {"r²SCAN": -6.3, "PBEsol": -4.8, "RPBE": -3.6, "spread": 2.7}}, "in_r²SCAN": {"start's_distance_from_the_void_Å": 1.1, "at_the_start": {"neighbours": {"N": {"count": 1, "shortest_Å": 2.37, "mean_Å": 2.37}, "Si": {"count": 1, "shortest_Å": 2.5, "mean_Å": 2.5}, "W": {"count": 5, "shortest_Å": 2.83, "mean_Å": 2.98}}, "charge_e": 0.26, "volume_Å³": 21.3, "moment_μB": 0.0, "atoms_near": "N 1.12 -0.20 2.08; Si -2.48 0.22 -0.27; N -0.69 -2.32 -0.96; W -1.89 -1.94 0.83; W -0.72 0.59 2.67; N 2.08 1.96 0.38; W -1.58 2.42 0.43; W 1.49 -2.50 -0.84; Si 2.39 0.95 1.80; Si 0.72 3.06 0.88; N 1.30 1.57 -2.58; W 0.82 -2.35 2.16; Si -0.58 -1.82 -2.69; Si 2.60 1.78 -1.36; N 2.41 -2.35 0.84; W -0.80 1.93 -2.84; N -1.10 -0.25 -3.38"}, "host_atoms_displaced_over_1_Å_at_the_start": {"W": 1}, "rise_in_the_cell's_pressure_on_insertion_GPa": 2.7, "estimated_change_at_a_relaxed_volume_eV": {"solution_energy": -0.23, "barrier": -0.31}, "at_the_top": {"neighbours": {"Si": {"count": 2, "shortest_Å": 2.66, "mean_Å": 2.73}, "W": {"count": 6, "shortest_Å": 2.63, "mean_Å": 2.74}}, "charge_e": -0.19, "volume_Å³": 19.7, "moment_μB": 0.0, "cell's_moment_μB": 0.2, "atoms_near": "W 0.05 -2.31 -1.25; W -0.88 0.37 2.49; Si -0.17 0.01 -2.66; W 0.19 2.26 -1.42; N -2.33 -1.29 -0.31; W 1.95 1.24 1.52; Si -0.53 2.50 1.15; W 0.09 -2.08 1.90; W -2.82 0.65 0.05; N 2.86 -0.41 0.23; N -0.59 -3.37 0.55"}, "moving_most_across_the_top": "the guest", "at_the_end": {"neighbours": {"N": {"count": 1, "shortest_Å": 2.54, "mean_Å": 2.54}, "Si": {"count": 2, "shortest_Å": 2.59, "mean_Å": 2.74}, "W": {"count": 6, "shortest_Å": 2.63, "mean_Å": 2.74}}, "charge_e": -0.08, "volume_Å³": 19.1, "moment_μB": 0.0}, "jump_Å": 3.09, "neighbours_left_behind": 3, "other_atoms_that_moved_over_1_Å": ["W 1.6"], "band": [[0.0, 0.0], [0.1, 0.24], [0.2, 1.01], [1.1, 2.26], [1.7, 2.32], [1.9, 1.45], [2.3, 1.87], [2.4, 2.21], [2.7, 2.57], [3.0, 1.89], [3.1, 1.6]], "other_bands'_tops_eV": ["2.99", "4.07 (unfinished)", "4.07 (unfinished)", "4.08 (unfinished)"], "proposed_paths_that_gave_no_band": 1, "moved_with_spin": false, "rise_in_the_cell's_pressure_from_start_to_top_GPa": 1.7}}, {"cell": 1, "solution_energy_eV": {"r²SCAN": 0.71, "PBEsol": 0.28, "RPBE": 0.55}, "barrier_eV": {"r²SCAN": 2.82, "PBEsol": 2.7, "RPBE": 2.7}, "top_over_the_element_eV": {"r²SCAN": 3.53, "PBEsol": 2.99, "RPBE": 3.24}, "end_over_start_eV": {"r²SCAN": 2.31, "PBEsol": 2.15, "RPBE": 2.21}, "log10_of_the_hop's_rate_per_s": {"100 °C": {"r²SCAN": -25.3, "PBEsol": -23.6, "RPBE": -23.5, "spread": 1.8}, "400 °C": {"r²SCAN": -8.0, "PBEsol": -7.1, "RPBE": -7.0, "spread": 1.0}}, "in_r²SCAN": {"start's_distance_from_the_void_Å": 1.5, "at_the_start": {"neighbours": {"N": {"count": 2, "shortest_Å": 1.99, "mean_Å": 2.08}, "Si": {"count": 1, "shortest_Å": 2.79, "mean_Å": 2.79}, "W": {"count": 3, "shortest_Å": 3.11, "mean_Å": 3.21}}, "charge_e": 1.13, "volume_Å³": 21.7, "moment_μB": 0.0}, "host_atoms_displaced_over_1_Å_at_the_start": {"N": 2, "Si": 2, "W": 1}, "rise_in_the_cell's_pressure_on_insertion_GPa": 3.2, "estimated_change_at_a_relaxed_volume_eV": {"solution_energy": -0.31, "barrier": 0.02}, "at_the_top": {"neighbours": {"Si": {"count": 2, "shortest_Å": 2.56, "mean_Å": 2.73}, "W": {"count": 2, "shortest_Å": 2.55, "mean_Å": 2.74}}, "charge_e": 0.08, "volume_Å³": 26.0, "moment_μB": 0.0, "atoms_near": "W -0.91 0.82 -2.23; Si 2.00 -1.54 -0.47; N -0.10 -0.32 2.71; N 2.21 -1.32 1.31; Si 0.84 -1.77 2.13; W -0.15 -2.04 -2.12; N -2.03 -2.14 0.61; N 0.90 1.69 -2.35; N -2.05 -1.05 -1.97; N -2.73 0.81 1.78; N -2.80 1.43 -1.37; Si -1.62 0.56 3.03; Si 2.48 2.03 -1.47; N 0.48 -3.31 1.31"}, "moving_most_across_the_top": "the guest", "at_the_end": {"neighbours": {"N": {"count": 1, "shortest_Å": 2.17, "mean_Å": 2.17}, "Si": {"count": 2, "shortest_Å": 2.5, "mean_Å": 2.65}, "W": {"count": 2, "shortest_Å": 2.64, "mean_Å": 2.71}}, "charge_e": 0.32, "volume_Å³": 22.3, "moment_μB": 0.0}, "jump_Å": 2.92, "neighbours_left_behind": 5, "other_atoms_that_moved_over_1_Å": [], "band": [[0.0, 0.0], [0.1, 0.32], [0.5, 1.15], [0.9, 1.93], [1.5, 2.6], [2.2, 2.8], [2.7, 2.51], [2.9, 2.28]], "other_bands'_tops_eV": ["2.87", "2.99", "5.99 (unfinished)", "3.13 (unfinished)"], "moved_with_spin": false, "rise_in_the_cell's_pressure_from_start_to_top_GPa": -0.11}}, {"cell": 2, "solution_energy_eV": {"r²SCAN": 2.11, "PBEsol": 1.66, "RPBE": 2.04}, "barrier_eV": {"r²SCAN": 1.41, "PBEsol": 1.36, "RPBE": 1.23}, "top_over_the_element_eV": {"r²SCAN": 3.52, "PBEsol": 3.02, "RPBE": 3.28}, "end_over_start_eV": {"r²SCAN": 1.05, "PBEsol": 0.96, "RPBE": 0.98}, "log10_of_the_hop's_rate_per_s": {"100 °C": {"r²SCAN": -6.2, "PBEsol": -5.4, "RPBE": -3.7, "spread": 2.5}, "400 °C": {"r²SCAN": 2.6, "PBEsol": 3.0, "RPBE": 3.9, "spread": 1.3}}, "in_r²SCAN": {"start's_distance_from_the_void_Å": 1.4, "at_the_start": {"neighbours": {"N": {"count": 1, "shortest_Å": 2.44, "mean_Å": 2.44}, "Si": {"count": 2, "shortest_Å": 2.58, "mean_Å": 2.76}, "W": {"count": 2, "shortest_Å": 2.88, "mean_Å": 2.96}}, "charge_e": 0.39, "volume_Å³": 23.6, "moment_μB": 0.0, "cell's_moment_μB": 0.6, "atoms_near": "N -0.08 1.61 -1.83; Si 0.14 -2.46 0.76; N -2.79 0.51 0.26; W 0.20 -2.34 -1.67; Si 0.68 0.44 2.83; N 1.43 1.80 1.96; W 2.25 -1.55 1.30; Si 0.75 0.55 -2.90; N 2.31 0.33 -2.17; N -0.22 -0.87 -3.07; Si -2.73 -0.86 1.45; Si 2.91 0.86 1.43; N -0.97 0.17 3.22; W -0.96 -1.99 2.81"}, "host_atoms_displaced_over_1_Å_at_the_start": {"Si": 1}, "rise_in_the_cell's_pressure_on_insertion_GPa": 2.28, "estimated_change_at_a_relaxed_volume_eV": {"solution_energy": -0.13, "barrier": -0.1}, "at_the_top": {"neighbours": {"N": {"count": 2, "shortest_Å": 2.27, "mean_Å": 2.41}, "Si": {"count": 2, "shortest_Å": 2.43, "mean_Å": 2.6}, "W": {"count": 4, "shortest_Å": 2.6, "mean_Å": 2.95}}, "charge_e": 0.35, "volume_Å³": 20.3, "moment_μB": 0.0}, "moving_most_across_the_top": "the guest", "at_the_end": {"neighbours": {"N": {"count": 2, "shortest_Å": 2.38, "mean_Å": 2.4}, "Si": {"count": 2, "shortest_Å": 2.38, "mean_Å": 2.62}, "W": {"count": 4, "shortest_Å": 2.64, "mean_Å": 2.74}}, "charge_e": 0.03, "volume_Å³": 19.7, "moment_μB": 0.0}, "jump_Å": 2.55, "neighbours_left_behind": 3, "other_atoms_that_moved_over_1_Å": ["W 1.0"], "band": [[0.0, 0.0], [0.3, 0.15], [0.8, 0.63], [1.1, 0.89], [1.3, 0.92], [1.5, 0.97], [1.7, 1.16], [2.0, 1.37], [2.4, 1.32], [2.5, 1.14], [2.5, 0.98]], "other_bands'_tops_eV": ["1.40", "1.50 (unfinished)", "2.98 (unfinished)", "3.35 (unfinished)"], "moved_with_spin": false, "rise_in_the_cell's_pressure_from_start_to_top_GPa": 0.77}}, {"cell": 2, "doubts": ["Some of these results are doubtful; see the notes after them."], "solution_energy_eV": {"PBEsol": 0.97, "RPBE": 1.48}, "barrier_eV": {"r²SCAN": 2.6, "PBEsol": 2.21, "RPBE": 2.2}, "top_over_the_element_eV": {"r²SCAN": 4.14, "PBEsol": 3.18, "RPBE": 3.68}, "end_over_start_eV": {"r²SCAN": 2.3, "PBEsol": 1.93, "RPBE": 1.99}, "log10_of_the_hop's_rate_per_s": {"100 °C": {"r²SCAN": -22.3, "PBEsol": -16.9, "RPBE": -16.8, "spread": 5.5}, "400 °C": {"r²SCAN": -6.4, "PBEsol": -3.4, "RPBE": -3.3, "spread": 3.1}}, "host_settled_by_eV": {"r²SCAN": 0.44}, "in_r²SCAN": {"start's_distance_from_the_void_Å": 1.6, "at_the_start": {"neighbours": {"Si": {"count": 1, "shortest_Å": 2.89, "mean_Å": 2.89}, "W": {"count": 7, "shortest_Å": 2.66, "mean_Å": 2.96}}, "charge_e": -0.05, "volume_Å³": 21.5, "moment_μB": 0.0, "atoms_near": "N -2.56 0.01 -0.74; W 1.76 -1.29 1.54; W 0.32 2.52 -0.88; W 1.20 -1.89 -1.54; W -1.77 -2.06 -0.76; Si -2.11 1.79 -0.85; Si 2.54 1.18 -1.07; N 0.28 -0.73 2.91; W -1.03 -2.03 2.01; N 0.85 -0.30 -2.96; W 2.11 2.37 1.21; W -0.54 1.15 -3.18; N 0.27 3.33 1.01; W 0.22 -3.51 0.22; N 2.78 0.65 2.16"}, "host_atoms_displaced_over_1_Å_at_the_start": {"N": 1, "Si": 1, "W": 1}, "rise_in_the_cell's_pressure_on_insertion_GPa": 2.59, "estimated_change_at_a_relaxed_volume_eV": {"solution_energy": -0.04, "barrier": -0.04}, "at_the_top": {"neighbours": {"Si": {"count": 1, "shortest_Å": 2.78, "mean_Å": 2.78}, "W": {"count": 6, "shortest_Å": 2.63, "mean_Å": 2.99}}, "charge_e": -0.15, "volume_Å³": 23.9, "moment_μB": 0.0, "atoms_near": "W -0.02 2.62 0.23; W 1.50 -2.24 -0.05; W -2.00 -1.80 0.64; Si 2.39 1.43 0.12; N -2.81 0.17 0.54; N 0.44 -2.27 -1.83; Si -2.42 1.89 0.37; W 1.57 -1.17 2.61; W 2.03 -1.01 -2.37; W -2.88 -0.22 -1.59"}, "moving_most_across_the_top": "the guest", "at_the_end": {"neighbours": {"W": {"count": 8, "shortest_Å": 2.63, "mean_Å": 2.83}}, "charge_e": -0.35, "volume_Å³": 20.0, "moment_μB": 0.0}, "jump_Å": 2.37, "neighbours_left_behind": 4, "other_atoms_that_moved_over_1_Å": ["N 2.2", "W 1.4"], "band": [[0.0, 0.0], [0.1, 0.86], [0.0, 0.3], [0.1, 0.71], [0.1, 1.19], [0.2, 0.69], [0.4, 1.54], [0.5, 1.98], [1.3, 2.69], [2.1, 2.41], [2.4, 2.46]], "band's_warnings": ["neb_end_point"], "other_bands'_tops_eV": ["3.50 (unfinished)"], "moved_with_spin": false, "rise_in_the_cell's_pressure_from_start_to_top_GPa": 0.45}, "notes_on_the_results": {"doubts": ["The host settled by 0.4 eV around this guest, so its cell is no longer quite the one that other guests met."]}}, {"cell": 3, "solution_energy_eV": {"r²SCAN": 1.43, "PBEsol": 0.72, "RPBE": 1.63}, "barrier_eV": {"r²SCAN": 2.83, "PBEsol": 2.78, "RPBE": 2.34}, "top_over_the_element_eV": {"r²SCAN": 4.27, "PBEsol": 3.5, "RPBE": 3.97}, "end_over_start_eV": {"r²SCAN": 1.74, "PBEsol": 1.78, "RPBE": 1.37}, "log10_of_the_hop's_rate_per_s": {"100 °C": {"r²SCAN": -25.4, "PBEsol": -24.7, "RPBE": -18.7, "spread": 6.7}, "400 °C": {"r²SCAN": -8.1, "PBEsol": -7.7, "RPBE": -4.3, "spread": 3.8}}, "in_r²SCAN": {"start's_distance_from_the_void_Å": 1.9, "at_the_start": {"neighbours": {"N": {"count": 2, "shortest_Å": 2.04, "mean_Å": 2.23}, "Si": {"count": 1, "shortest_Å": 2.9, "mean_Å": 2.9}, "W": {"count": 3, "shortest_Å": 2.97, "mean_Å": 3.0}}, "charge_e": 0.85, "volume_Å³": 20.9, "moment_μB": 0.0, "atoms_near": "N -0.43 -1.12 -1.65; N -1.91 1.49 -0.06; Si -0.87 2.55 -1.08; N 2.05 0.15 2.09; W 2.17 1.07 -1.72; W 0.16 -0.24 2.99; N -1.71 -0.61 2.43; W 1.44 2.15 1.59; Si 0.11 -2.72 -1.43; N 2.96 -0.75 -0.57; N 0.23 3.19 0.13; N 1.25 -3.01 -0.23; Si 3.26 0.17 0.85; W 0.70 -0.70 -3.32; N 0.52 -2.43 2.45; N 3.09 1.75 0.14"}, "host_atoms_displaced_over_1_Å_at_the_start": {"W": 2}, "rise_in_the_cell's_pressure_on_insertion_GPa": 0.55, "estimated_change_at_a_relaxed_volume_eV": {"solution_energy": -0.01, "barrier": -0.26}, "at_the_top": {"neighbours": {"N": {"count": 3, "shortest_Å": 2.29, "mean_Å": 2.37}, "Si": {"count": 2, "shortest_Å": 2.76, "mean_Å": 2.85}, "W": {"count": 3, "shortest_Å": 2.82, "mean_Å": 3.09}}, "charge_e": 1.03, "volume_Å³": 21.0, "moment_μB": 0.0, "atoms_near": "N 0.77 -0.08 2.15; N 1.41 -1.33 -1.28; N -1.61 1.13 1.54; N -0.13 0.59 -2.55; Si 0.28 -1.04 -2.54; W 0.18 1.87 2.11; N -2.59 -1.23 -0.09; Si -2.54 -0.32 1.44; W 1.37 -2.70 0.32; N 2.03 2.04 1.12; N 3.13 -1.18 0.50; W -1.38 -3.06 -0.54; Si 3.06 -0.80 -1.25; N -0.97 -2.25 -2.49; N 3.02 0.99 -1.49; W 0.00 -1.71 3.12; W 2.63 -0.67 2.31"}, "moving_most_across_the_top": "the guest", "at_the_end": {"neighbours": {"N": {"count": 1, "shortest_Å": 2.16, "mean_Å": 2.16}, "Si": {"count": 1, "shortest_Å": 2.81, "mean_Å": 2.81}, "W": {"count": 5, "shortest_Å": 2.7, "mean_Å": 2.94}}, "charge_e": 0.29, "volume_Å³": 22.4, "moment_μB": 0.0}, "jump_Å": 2.7, "neighbours_left_behind": 5, "other_atoms_that_moved_over_1_Å": ["N 1.9"], "band": [[0.0, 0.0], [0.1, 0.1], [0.6, 0.54], [0.9, 1.14], [1.2, 1.85], [1.5, 2.54], [1.9, 2.85], [2.3, 2.67], [2.4, 2.24], [2.5, 1.73], [2.7, 1.68]], "other_bands'_tops_eV": ["3.07 (unfinished)", "3.81 (unfinished)"], "moved_with_spin": false, "rise_in_the_cell's_pressure_from_start_to_top_GPa": 2.85}}, {"cell": 3, "took_the_site_of_a_host_atom": "N", "solution_energy_eV": {"r²SCAN": 1.97, "PBEsol": 1.47, "RPBE": 1.9}, "barrier_eV": {"PBEsol": 0.86, "RPBE": 0.81}, "top_over_the_element_eV": {"r²SCAN": 2.86, "PBEsol": 2.33, "RPBE": 2.7}, "end_over_start_eV": {"PBEsol": 0.34, "RPBE": 0.28}, "log10_of_the_hop's_rate_per_s": {"100 °C": {"r²SCAN": 0.9, "PBEsol": 1.3, "RPBE": 2.0, "spread": 1.1}, "400 °C": {"r²SCAN": 6.5, "PBEsol": 6.7, "RPBE": 7.1, "spread": 0.6}}, "in_r²SCAN": {"start's_distance_from_the_void_Å": 1.4, "at_the_start": {"neighbours": {"N": {"count": 2, "shortest_Å": 2.08, "mean_Å": 2.16}, "Si": {"count": 1, "shortest_Å": 2.92, "mean_Å": 2.92}, "W": {"count": 4, "shortest_Å": 2.63, "mean_Å": 2.82}}, "charge_e": 0.83, "volume_Å³": 17.5, "moment_μB": 0.0, "atoms_near": "N 0.30 -2.00 0.48; N 1.74 0.25 1.37; W -1.69 1.69 1.11; W 1.15 -0.48 -2.43; W 2.36 -1.47 0.20; N -1.09 2.38 -0.97; Si -0.95 -1.61 -2.24; Si -2.93 -0.12 -0.43; N -2.28 -1.52 -1.19; Si -0.13 1.77 -2.52; W 0.68 2.26 2.05; Si 1.46 -0.87 2.79; Si -0.35 -3.32 -0.43; N 2.16 -2.18 -1.63; N 1.35 3.21 0.44; Si 3.06 0.97 -1.56; Si 0.19 3.51 -0.76"}, "host_atoms_displaced_over_1_Å_at_the_start": {"N": 2, "Si": 2, "W": 1}, "rise_in_the_cell's_pressure_on_insertion_GPa": 3.44, "estimated_change_at_a_relaxed_volume_eV": {"solution_energy": -0.27, "barrier": -0.05}, "at_the_top": {"neighbours": {"N": {"count": 2, "shortest_Å": 2.02, "mean_Å": 2.1}, "Si": {"count": 2, "shortest_Å": 2.9, "mean_Å": 2.91}, "W": {"count": 4, "shortest_Å": 2.56, "mean_Å": 2.89}}, "charge_e": 0.85, "volume_Å³": 18.6, "moment_μB": 0.0}, "moving_most_across_the_top": "the guest", "at_the_end": {"neighbours": {"N": {"count": 1, "shortest_Å": 2.09, "mean_Å": 2.09}, "Si": {"count": 2, "shortest_Å": 2.81, "mean_Å": 2.83}, "W": {"count": 6, "shortest_Å": 2.58, "mean_Å": 3.03}}, "charge_e": 0.36, "volume_Å³": 20.2, "moment_μB": 0.0}, "jump_Å": 1.84, "neighbours_left_behind": 4, "other_atoms_that_moved_over_1_Å": [], "band": [[0.0, 0.0], [0.1, 0.04], [0.4, 0.35], [0.7, 0.76], [0.9, 0.9], [1.2, 0.84], [1.4, 0.71], [1.6, 0.55], [1.8, 0.45], [1.8, 0.42]], "other_bands'_tops_eV": ["1.26 (unfinished)", "1.27 (unfinished)", "2.34 (unfinished)", "3.28 (unfinished)", "3.38 (unfinished)"], "moved_with_spin": false, "rise_in_the_cell's_pressure_from_start_to_top_GPa": 0.33}}], "run_times": ["a search for paths on the learned potential PET-MAD-S 1.6 (113 atoms): 5,626 s on 16 vCPUs (AMD EPYC).", "r²SCAN relaxations and elastic bands in our DFT code, for a guest in a void, 14 runs (113 atoms): 41 to 132 s each on one H100.", "searches for saddles and their ends with a learned potential, and not DFT, 7 runs (113 atoms): 25 to 99 s each on one shared H100.", "searches for lower electronic states, and single points in r²SCAN, PBEsol and RPBE, in our DFT code, 9 runs (112 to 113 atoms): 30 to 124 s each on one H100.", "a search for paths on the learned potential PET-MAD-S 1.6, 3 runs (113 atoms): 1,154 to 2,419 s each on 4 vCPUs (AMD EPYC, Intel Xeon).", "r²SCAN relaxation of an element's crystal in our DFT code (2 atoms): 18 s on 8 vCPUs (AMD EPYC).", "PBEsol relaxation of an element's crystal in our DFT code (2 atoms): 12 s on 8 vCPUs (AMD EPYC).", "RPBE relaxation of an element's crystal in our DFT code (2 atoms): 16 s on 8 vCPUs (AMD EPYC).", "searches for lower electronic states, and single points in r²SCAN, PBEsol and RPBE, in our DFT code, 2 runs (112 atoms): 32 s each on one H200."]}